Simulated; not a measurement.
{"material": "amorphous Ca₅₄B₂₄Si₁₅Zr₇", "nominal_atomic_percent": {"B": 24.0, "Ca": 54.0, "Si": 15.0, "Zr": 7.0}, "how_its_cells_were_made": "The learned potential PET-MAD-S 1.6 cooled 6 melts of about 100 atoms (starting temperature 2600 to 2900 K) at 72 to 80 K/ps, with its pressure corrected to DFT's, to 45% of their starting temperature, and then to 300 K in a few ps. VASP, in r²SCAN at one k-point, without spin, then relaxed each glass's atoms and volume at 0 K. So fast a quench leaves more disorder than a real glass has, and the composition may really crystallise or unmix.", "cells": 6, "density": {"method": "The volume that VASP's r²SCAN gave after the learned potential's quench.", "known_error": "Against 31 measured amorphous metals it was 3% high on average, and its root-mean-square error in a change was 9%.", "g_per_cm3": 2.16}, "resistivity": {"method": "Calculated by the Kubo–Greenwood formula, in r²SCAN without spin, by our plane-wave PAW DFT code, at 500 eV on a shifted 3×3×3 mesh. The formula's delta function is broadened to a half-width of 0.1 eV at 1/e of its height. The cells' conductivities are averaged over the axes and then over the cells. The structure is VASP's relaxed one, with no thermal motion, so the temperature enters only by the Fermi function. Spin–orbit coupling, localisation beyond the cell, and a real sample's impurities, voids and surfaces are left out.", "known_error": "It narrowly missed our bar on 93 measured amorphous metals with under 40% of Mn, Fe and Co. It was about 10% low on average, and the root-mean-square error of the logarithm was 26% (32% among films), against 53% for one constant. By a split made afterwards, the 71 that are based on transition metals give 21% against 28%, with 83% of clearly different pairs in the right order, where our bar is 85%. All ten that measure over 300 µΩ cm came out at 0.4 to 0.7 of that. Only one of the 93 held nitrogen, and none was a boride or phosphide of an early transition metal.", "numerical_tests": "In tests on other cells, a 4×4×4 mesh moved seven resistivities by −2 to +7%. In PBEsol, 200 atoms moved three glasses' by about 1%, and raised a better conductor's by 19%. Our own sum on VASP's matrix elements agreed within 3% in three cells, in r²SCAN and PBEsol.", "cautions": ["Some of these results are doubtful; see the notes after them."], "at_300_k_microohm_cm": 329.0, "its_standard_error_over_the_cells": 10.0, "by_cell_microohm_cm": {"1": 368.0, "2": 357.0, "3": 324.0, "4": 360.0, "5": 272.0, "6": 314.0}, "at_other_broadenings_microohm_cm": {"0.05 eV": 344.0, "0.2 eV": 326.0, "0.4 eV": 324.0}, "notes_on_the_results": {"cautions": ["In cell 3, the program found no broadening at which the conductivity is level at 300 K.", "The ten checked alloys that were calculated at over 200 µΩ cm came out at 0.5 to 1.4 of their measured values, and mostly too low."]}}, "thermal_conductivity": {"method": "The electrons' part is from the same Kubo–Greenwood sums, in r²SCAN without spin, by our plane-wave PAW DFT code. The vibrations' part is by the harmonic theory of Allen and Feldman, in r²SCAN without spin, by our plane-wave PAW DFT code. That relaxed the atoms of cells 1 and 2 again, and found the force constants by perturbation theory, at 500 eV and Γ with the levels smeared by 0.2 eV. They were interpolated to 4×4×4 wavevectors, and the theory's delta function was given a standard deviation of 0.57 to 0.58 meV. The structure is frozen at every temperature. Anharmonicity and the long free paths of sound waves are left out.", "known_error": "It failed our check on 17 totals from laboratories, with a root-mean-square error of the logarithm of 44%, against 42% for a guess from one resistivity for all. Without one paper's three Fe–Sn films, whose values are indirect, those are 27 and 39%. By a split made afterwards, the seven non-magnetic ones, all bulk glasses of Zr or Pd, give 9 and 15%, but are too few to judge by. The electrons' part has the resistivity's error. In five non-magnetic glasses the vibrations' part was 0.4 to 0.8 of what the measured total leaves after the Wiedemann–Franz law. Only room temperature was compared.", "cautions": ["Some of these results are doubtful; see the notes after them."], "total_at_300_k_w_per_m_k": 2.6, "electrons_part_at_300_k_w_per_m_k": 2.19, "their_lorenz_number_v2_per_k2": 2.4e-08, "vibrations_part_at_300_k_w_per_m_k": 0.41, "total_by_temperature_w_per_m_k": {"100 K": 1.08, "150 K": 1.49, "200 K": 1.87, "250 K": 2.24, "300 K": 2.6, "400 K": 3.31, "500 K": 4.03, "600 K": 4.75}, "notes_on_the_results": {"cautions": ["In cell 1, some interpolated modes away from Γ are imaginary, and are left out."]}}, "thermopower": {"method": "The same Kubo–Greenwood sums, in r²SCAN without spin, by our plane-wave PAW DFT code.", "known_error": "It isn't converged in the mesh or the broadening, and halving or doubling that flipped its sign in about a third of 270 alloys. In three papers' nine glasses, eight of them based on Ca or Ga, its sign was right, and its root-mean-square error was 4 µV/K, against 6 for guessing zero. It didn't follow their changes with composition.", "at_300_k_microvolt_per_k": -4.0, "its_standard_error_over_the_cells": 2.0, "at_other_broadenings_microvolt_per_k": {"0.05 eV": -6.5, "0.2 eV": -2.6}}, "density_of_states": {"method": "Our sums over the same levels, in r²SCAN without spin, by our plane-wave PAW DFT code, each broadened by exp(−x²/s²) with s = 0.15 eV, and counting both spins.", "known_error": "It wasn't checked against measurements. A measured Sommerfeld coefficient is larger than the bare one, by the electrons' coupling to vibrations and spins.", "at_the_fermi_level_per_ev_and_atom": 0.56, "bare_sommerfeld_coefficient_mj_per_k2_and_mole_of_atoms": 1.3, "by_depth_below_the_fermi_level_per_ev_and_atom": {"0.5 eV": 0.53, "1 eV": 0.51, "1.5 eV": 0.54, "2 eV": 0.54, "2.5 eV": 0.48, "3 eV": 0.39, "3.5 eV": 0.38, "4 eV": 0.22, "4.5 eV": 0.13, "5 eV": 0.11, "5.5 eV": 0.07, "6 eV": 0.06, "6.5 eV": 0.08, "7 eV": 0.14, "7.5 eV": 0.18, "8 eV": 0.06}}, "thermodynamics": {"method": "Our harmonic sums over the modes of cells 1 and 2, in r²SCAN without spin, by our plane-wave PAW DFT code, at constant volume and with no part for electrons or spins.", "known_error": "They weren't checked against measurements. They leave out anharmonicity, expansion, the glass transition and the configurational entropy.", "heat_capacity_j_per_g_k": {"100 K": 0.388, "150 K": 0.496, "200 K": 0.558, "250 K": 0.596, "300 K": 0.622, "400 K": 0.654, "500 K": 0.672, "600 K": 0.684}, "vibrational_entropy_at_300_k_j_per_k_and_mole_of_atoms": 30.3, "zero_point_energy_mev_per_atom": 45.2}, "run_times": ["r²SCAN ground state and Kubo–Greenwood sums in our DFT code, 6 runs (100 atoms): 259 to 336 s each on 16 vCPUs (AMD EPYC).", "r²SCAN relaxation, perturbation theory and Allen–Feldman sums in our DFT code, 2 runs (100 atoms): 1,990 to 2,107 s each on 16 vCPUs (AMD EPYC)."]}